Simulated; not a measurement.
{"formula": "C16H10F6N2O2Pd", "space_group": "P-1", "property": "orbital make-up of the electronic states", "method": {"name": "r²SCAN+rVV10, with Löwdin's projections of the states", "program": "our DFT code", "known_error": "In our tests on 61 crystals, our DFT code and VASP agreed within 0.05 eV on a centre and 1 point on a share nine times in ten, but another choice of orbitals often changes a share by 10 to 60% of itself, and typically moves a centre by 0.1 eV, or by 0.3 for an early metal's d and 0.7 for a metal's p."}, "notes": ["Our DFT code projects the states on free atoms' orbitals, made orthogonal by Löwdin's method, and our own script averages over energy, so counts and shares are approximate.", "A shell's centre is the mean energy of the middle 80% of its filled states, over all its element's atoms, and its marks are the means around their 10% and 90% points. Its count includes its share of the bonds, so a formally empty shell has one too.", "Energies are from the valence-band top, and states are counted down to −12 eV. A shell may have gaps between its marks, so its centre is a mean and needn't be a level. Weight in a distant band can pull a mark far out, and the centre too.", "The shares of the highest filled and the lowest empty state are means over any states that are degenerate with them. Those within 0.3 eV can differ, since a flatter band nearby can outweigh that state.", "The rest of the states lies in shells that aren't named, such as most elements' outer s, or in no orbital, as between the atoms. Most metals' empty p shells aren't projected on, so their neighbours' counts and shares take in part of that weight.", "The remaining notes are on the crystal's structure and ground state.", "In a crystal of molecules, the gap in r²SCAN+rVV10 was typically 35 to 45% narrower than by G₀W₀ in our tests."], "caution": "Some of these results are doubtful; see the notes after them.", "structure": {"cell": {"a": 4.888, "b": 9.667, "c": 16.136, "alpha": 99.66, "beta": 91.3, "gamma": 93.32}, "sites": [["N", "2i", 0.176, 0.902, 0.4233], ["N", "2i", 0.3102, 0.0683, 0.9286], ["H", "2i", 0.0705, 0.8436, 0.6731], ["H", "2i", 0.1293, 0.4233, 0.6223], ["H", "2i", 0.0971, 0.7806, 0.1921], ["H", "2i", 0.2469, 0.7149, 0.4627], ["H", "2i", 0.2548, 0.2728, 0.9827], ["H", "2i", 0.3266, 0.0461, 0.7115], ["H", "2i", 0.2153, 0.038, 0.2117], ["H", "2i", 0.4318, 0.3013, 0.7123], ["H", "2i", 0.3777, 0.6208, 0.0925], ["H", "2i", 0.5219, 0.772, 0.8106], ["Pd", "1a", 0, 0, 0], ["Pd", "1f", 0.5, 0, 0.5], ["C", "2i", 0.0191, 0.9698, 0.374], ["C", "2i", 0.0951, 0.3131, 0.6252], ["C", "2i", 0.0713, 0.1143, 0.3671], ["C", "2i", 0.1521, 0.5989, 0.8627], ["C", "2i", 0.1168, 0.7638, 0.4226], ["C", "2i", 0.1867, 0.758, 0.8877], ["C", "2i", 0.2033, 0.1041, 0.6743], ["C", "2i", 0.261, 0.245, 0.6747], ["C", "2i", 0.2821, 0.2016, 0.4048], ["C", "2i", 0.2642, 0.8223, 0.1587], ["C", "2i", 0.3116, 0.3509, 0.3867], ["C", "2i", 0.3907, 0.8311, 0.8546], ["C", "2i", 0.3756, 0.2076, 0.9385], ["C", "2i", 0.3283, 0.9648, 0.1694], ["C", "2i", 0.453, 0.9797, 0.8731], ["C", "2i", 0.4178, 0.7336, 0.1037], ["O", "2i", -0.0088, 0.1978, 0.058], ["O", "2i", 0.4724, 0.1792, 0.4564], ["F", "2i", 0.1099, 0.4435, 0.1604], ["F", "2i", 0.1542, 0.371, 0.3211], ["F", "2i", 0.2148, 0.5355, 0.9288], ["F", "2i", 0.3096, 0.5474, 0.7995], ["F", "2i", 0.2454, 0.4451, 0.4535], ["F", "2i", 0.4269, 0.6158, 0.6306]], "relaxed_in": "r²SCAN+rVV10", "starting_structure": "a measured one from the Crystallography Open Database"}, "values": {"filled_shells": {"N 2p": {"electrons_per_atom": 3.6, "centre_eV": -5.78, "lower_mark_eV": -10.8, "upper_mark_eV": -2.5}, "H 1s": {"electrons_per_atom": 0.7, "centre_eV": -6.54, "lower_mark_eV": -10.3, "upper_mark_eV": -4.1}, "Pd 4d": {"electrons_per_atom": 8.6, "centre_eV": -2.14, "lower_mark_eV": -5.8, "upper_mark_eV": -0.7}, "C 2p": {"electrons_per_atom": 2.5, "centre_eV": -5.91, "lower_mark_eV": -10.6, "upper_mark_eV": -1.9}, "O 2p": {"electrons_per_atom": 4.6, "centre_eV": -4.91, "lower_mark_eV": -8.7, "upper_mark_eV": -1.3}, "F 2p": {"electrons_per_atom": 5.1, "centre_eV": -6.88, "lower_mark_eV": -10.4, "upper_mark_eV": -5.0}}, "shares_within_0.3_eV_of_the_valence_band_top_percent": {"C 2p": 48, "Pd 4d": 22, "O 2p": 22, "N 2p": 5, "the rest": 2}, "shares_within_0.3_eV_of_the_conduction_band_bottom_percent": {"C 2p": 35, "Pd 4d": 26, "N 2p": 17, "O 2p": 12, "F 2p": 1, "H 1s": 1, "the rest": 9}, "shares_of_the_highest_filled_state_percent": {"C 2p": 52, "Pd 4d": 21, "O 2p": 20, "N 2p": 5, "the rest": 2}, "shares_of_the_lowest_empty_state_percent": {"C 2p": 65, "N 2p": 24, "O 2p": 5, "F 2p": 1, "the rest": 5}}, "ground_state": {"method": "r²SCAN+rVV10", "program": "our DFT code", "energy_above_hull_meV_per_atom": 297, "magnetic_order": "none"}, "notes_on_the_results": {"notes": ["What a shell has below the lowest energy that is counted, as in the 2s bands of N, O and F, is left out, so its count can be short. That limit may run through a band here, so the marks and centres of N 2p, H 1s, C 2p and F 2p may depend on it.", "The remaining notes are on the crystal's structure and ground state.", "Its volume ends 9% smaller than in the measured structure from which it began. The calculation leaves out thermal and zero-point expansion."]}, "run_times": {"this_property": ["Our DFT code, r²SCAN+rVV10 single point with density of states (74 atoms, 45 k-points, 288-point k-mesh for the density of states): 5.4 min on 16 vCPUs (Intel Xeon)."]}}